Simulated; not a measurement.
{"formula": "ZrNi4Al2", "space_group": "P2_1/m", "property": "electric field gradients and quadrupole couplings", "method": {"name": "r²SCAN", "program": "our DFT code", "known_error": "In our tests on 74 crystals, 83 quadrupole couplings of various elements lay typically 10% from the measured ones, and within 25% four times in five, though small ones can be far off."}, "notes": ["The gradients are for atoms at rest. Vzz is the tensor's principal value of largest size. A coupling is the size of eQVzz/h, for the isotope's tabulated quadrupole moment Q (Stone, IAEA, INDC(NDS)-0833, 2021). A site's number counts its element's sites in the structure's order.", "The gradient at Ni1, Ni2, Ni3 and Ni4 is less sure than the known error says. In our repeats of gradients over 0.3 × 10²¹ V/m² that passed our other checks, our DFT code's and VASP's sizes differed by over a quarter at 17 of 48 sites of Ni and 12 of 44 of Ir, against 4% of all others."], "caution": "Some of these results are doubtful; see the notes after them.", "structure": {"cell": {"a": 5.125, "b": 4.076, "c": 9.114, "beta": 104.9}, "sites": [["Zr", "2e", 0.1076, 0.25, 0.2531], ["Ni", "2e", 0.1049, 0.25, 0.6431], ["Ni", "2e", 0.5703, 0.25, 0.1835], ["Ni", "2e", 0.5659, 0.25, 0.6855], ["Ni", "2e", 0.8124, 0.25, 0.9524], ["Al", "2e", 0.2978, 0.25, 0.9235], ["Al", "2e", 0.6868, 0.25, 0.455]], "relaxed_in": "r²SCAN", "starting_structure": "a calculated one from the Alexandria database"}, "values": {"sites": {"Zr": {"Vzz_1e21_V_per_m2": 8.25, "asymmetry": 0.29, "isotope": "91Zr", "quadrupole_coupling_size_MHz": 35.1, "highest_NQR_line_MHz": 10.4}, "Ni1": {"Vzz_1e21_V_per_m2": -1.18, "asymmetry": 0.74, "isotope": "61Ni", "quadrupole_coupling_size_MHz": 4.61, "highest_NQR_line_MHz": 2.51}, "Ni2": {"Vzz_1e21_V_per_m2": 4.38, "asymmetry": 0.46, "isotope": "61Ni", "quadrupole_coupling_size_MHz": 17.1, "highest_NQR_line_MHz": 8.87}, "Ni3": {"Vzz_1e21_V_per_m2": 2.51, "asymmetry": 0.21, "isotope": "61Ni", "quadrupole_coupling_size_MHz": 9.85, "highest_NQR_line_MHz": 4.96}, "Ni4": {"Vzz_1e21_V_per_m2": -1.77, "asymmetry": 0.0, "isotope": "61Ni", "quadrupole_coupling_size_MHz": 6.94, "highest_NQR_line_MHz": 3.47}, "Al1": {"Vzz_1e21_V_per_m2": 1.04, "asymmetry": 0.97, "Vzz_axis": "at 52° to its shortest bond (to Ni)", "isotope": "27Al", "quadrupole_coupling_size_MHz": 3.69, "highest_NQR_line_MHz": 0.982}, "Al2": {"Vzz_1e21_V_per_m2": -2.75, "asymmetry": 0.14, "Vzz_axis": "towards a neighbouring Ni", "isotope": "27Al", "quadrupole_coupling_size_MHz": 9.75, "highest_NQR_line_MHz": 2.91}}}, "ground_state": {"method": "r²SCAN", "program": "our DFT code", "energy_above_hull_meV_per_atom": 91, "magnetic_order": "none"}, "notes_on_the_results": {"notes": ["By Löwdin's projections, Al1's p orbital along the axis of Vzz holds 0.86 electrons, and the two across it 0.90 each on average; Al2's p orbital along the axis of Vzz holds 0.94 electrons, and the two across it 0.81 each on average. These counts move charge from anions to cations, so they compare only between sites with like neighbours, and to about 0.03 electron. In our tests an imbalance of under 0.2 electron followed the gradient poorly.", "At Zr, Ni1, Ni2, Ni3 and Ni4, a coarser mesh of k-points may change the gradient by up to a quarter, or by 0.04 × 10²¹ V/m² where it is small.", "Where the asymmetry is near 1, Vzz's sign and axis say little."]}, "run_times": {"this_property": ["Our DFT code, r²SCAN single point with electric field gradients, 2 runs (14 atoms): 49 s (1,040 k-points) and 50 s (480 k-points) on 16 vCPUs (Intel Xeon).", "Our DFT code, r²SCAN single point (14 atoms, 480 k-points): 29 s on 16 vCPUs (Intel Xeon).", "Together these used 34 vCPU-minutes."]}}